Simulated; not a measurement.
{"formula": "Li3TaO4", "space_group": "C2/c", "property": "pair of antisites", "of": {"defect": "Li and Ta on each other's sites", "charge": 0}, "method": {"name": "r²SCAN supercell, relaxed in a fixed cell", "program": "dft", "known_error": "It wasn't checked against measurement; in seven tests a larger cell changed it by up to 0.34 eV, and may change it by more where the two atoms aren't neighbours or leave their sites."}, "notes": ["Two nearby atoms of unlike elements, from among Li and Ta, were exchanged in a supercell of 128 atoms that repeats every 9.3 Å, and all atoms were relaxed in the fixed cell.", "Only the neutral defect was calculated, though in a crystal with a gap a charged one may cost less.", "An element's sites are numbered in the order in which the structure lists them.", "The values leave out spin–orbit coupling.", "The remaining notes are on the crystal's structure and ground state.", "In a wide-gap oxide of Ti, V, Nb, Ta, Mo or W, the gap in r²SCAN is typically 0 to 15% below the measured edge of absorption, by our tests."], "structure": {"cell": {"a": 8.481, "b": 8.495, "c": 9.28, "beta": 117.08}, "sites": [["Li", "8f", 0.0411, 0.1021, 0.1251], ["Li", "8f", 0.1809, 0.3767, 0.3636], ["Li", "8f", 0.1868, 0.1186, 0.8863], ["Ta", "8f", 0.0796, 0.3583, 0.6248], ["O", "8f", 0.0578, 0.3905, 0.1126], ["O", "8f", 0.0605, 0.1373, 0.6178], ["O", "8f", 0.1657, 0.3761, 0.8625], ["O", "8f", 0.1956, 0.1249, 0.3678]], "relaxed_in": "r²SCAN", "starting_structure": "a measured one from the Crystallography Open Database"}, "values": {"energy_to_exchange_two_nearby_atoms_eV": 1.7}, "ground_state": {"method": "r²SCAN", "program": "dft", "energy_above_hull_meV_per_atom": 0, "magnetic_order": "none"}, "notes_on_the_results": {"notes": ["The cheapest pair is Li2–Ta (2.81 Å), whose exchange takes 1.70 eV.", "The mean distance to the atoms that were nearest to each site goes from 2.13 to 2.02 Å with Ta on Li2's site and from 1.94 to 2.15 Å with Li on Ta's site. The distances that shorten by 0.4 Å or more, to under 3.6 Å, are 1 Li–Li from 3.19 to 2.79 Å and 1 Li–Li from 3.34 to 2.88 Å.", "The crystal's gap in r²SCAN is 5.15 eV, and the swap leaves 4.0 electrons in it, about 0.3 eV above the valence band, and 2.0 empty states in it, about 4.5 eV above the valence band, and 2.0 empty states in it, about 4.8 eV above the valence band. Further empty levels lie down to about 0.2 eV under the conduction band, and further filled levels lie up to about 0.2 eV above the valence band.", "A learned potential (PET-OMat) gave DFT its first guesses, and found no other low minimum by pushing the atoms around this pair, leaving aside any in which it goes back. Also relaxed: Li1–Ta (3.00 Å), 0.90 eV higher; Li3–Ta (2.98 Å), 1.08 eV higher. Further pairs were relaxed only with that potential, which puts Li2–Ta (2.92 Å), Li3–Ta (3.00 Å), Li3–Ta (3.05 Å) and 2 more higher, though it can misrank them."]}, "run_times": {"this_property": ["The learned potential PET-OMat, relaxations of a supercell with an antisite pair (128 atoms, 8 defect positions): 86 s on 16 vCPUs (Intel Xeon).", "r²SCAN relaxation in a fixed cell, 4 runs (128 atoms, 9 k-points): from 4.5 min (7 steps) to 13 min (11 steps) on 16 vCPUs (AMD EPYC), summing to 35 min.", "r²SCAN single point, 8 runs: from 4 s (32 atoms, 72 k-points) to 6.2 min (128 atoms, 9 k-points, spin-polarised) on 16 vCPUs, summing to 25 min.", "r²SCAN single point (32 atoms, 36 k-points): 7 s on 4 vCPUs (AMD EPYC).", "Together these used 16 vCPU-hours.", "Its runs, timed or not, include those on the perfect crystal."]}}